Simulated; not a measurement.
{"formula": "Ba3Zr2MoO9", "space_group": "C2/m", "property": "refractive index and optical absorption", "method": {"name": "r²SCAN+U by independent particles, moved to HSE06's gap, without excitons, local fields, phonons or spin–orbit coupling", "program": "dft", "known_error": "We have no test on magnets, and in our tests on 54 other crystals with direct gaps over 1.2 eV, it missed the refractive index measured below the gap by 3% on average."}, "notes": ["In a magnet one shift for all transitions is crude, and those within an ion's own shell, which colour many such crystals, are missing.", "The onsets share the error of HSE06's gap. In our one test on a magnet of a 4d or 5d metal HSE06's gap was about 2 eV wider than the measured one, and in 44 magnetic insulators of 3d metals it missed by 0.7 eV on average.", "The remaining notes are on the crystal's structure and ground state.", "The gap in r²SCAN+U may be too narrow, but a U on Mo or W can also open a gap in a crystal that is really a metal.", "r²SCAN+U can choose the wrong magnetic order, or give one to a crystal that really has none.", "With a U, an order of the d orbitals can distort a crystal far more than it really does."], "caution": "Some of these results are doubtful; see the notes after them.", "structure": {"cell": {"a": 10.247, "b": 5.866, "c": 7.219, "beta": 90.68}, "sites": [["Ba", "2a", 0, 0, 0], ["Ba", "4i", 0.3328, 0, 0.6645], ["Zr", "4i", 0.3329, 0, 0.1695], ["Mo", "2c", 0, 0, 0.5], ["O", "2b", 0, 0.5, 0], ["O", "4e", 0.25, 0.25, 0], ["O", "4i", 0.1691, 0, 0.3353], ["O", "8j", 0.0794, 0.2444, 0.6632]], "relaxed_in": "r²SCAN+U (U = 2.7 eV on Mo)", "starting_structure": "a calculated one from the Alexandria database"}, "values": {"refractive_index_at_long_wavelengths": 2.21, "electronic_permittivity": 4.87, "refractive_index_at_589_nm": 2.31, "refractive_index_at_589_nm_by_polarisation": {"at 43° from c": 2.28, "along b": 2.32, "at 44° from a": 2.32}, "birefringence_at_long_wavelengths": 0.025, "birefringence_at_589_nm": 0.036, "abbe_number": null, "onset_of_direct_absorption_at_1_per_μm_eV": 3.07, "onset_above_band_gap_eV": 1.89, "onset_of_direct_absorption_at_10_per_μm_eV": 3.18, "direct_absorption_at_589_nm_per_μm": 0.069, "efficiency_of_an_ideal_solar_cell_0.5_μm_thick_by_direct_absorption_percent": 1.9}, "ground_state": {"method": "r²SCAN+U", "program": "dft", "energy_above_hull_meV_per_atom": 1, "magnetic_order": "antiferromagnetic"}, "notes_on_the_results": {"notes": ["Every transition is moved up by 0.15 eV, which makes the least direct gap 1.18 eV, as in HSE06. That is also its band gap, to within 0.02 eV.", "The transition across r²SCAN+U's least direct gap is forbidden or nearly so: its Kane energy 2|p|²/m is under 0.01 eV. The first transition at that point whose mean Kane energy is 1 eV or more lies 2.01 eV higher.", "Direct absorption that is under 1 per μm, but can still matter in a thick piece, begins at the least direct gap of 1.18 eV.", "The polarisations' onsets lie close together: their spread, from where one reaches 1 per μm to where all do, is 0.07 eV.", "Up to 8 eV, the mean ε₂, smoothed, has peaks of 2.5 at 3.3 eV and 7.0 at 6.8 eV.", "Light of 589 nm lies above the direct gap, so the index there is the real part of a complex one, which we haven't tested and which can change fast with the wavelength. The mean index rises by 0.0948 from 656 to 486 nm, for an Abbe number of 13.8, which doesn't count, since the crystal absorbs at or near those wavelengths.", "Sunlight (AM1.5G) offers 41.1 mA/cm² above the band gap of 1.18 eV, of which a film 500 nm thick on a mirror, with no reflection at its front, absorbs 2.5. With only the radiative loss of a perfect absorber with that gap, a film's efficiency would be 1.9%.", "HSE06 can hold up moments and open a false gap in a compound of a 4d or 5d metal that is really a metal, as many ruthenates and molybdates are.", "The remaining notes are on the crystal's structure and ground state.", "The crystal's relaxation began in space group P-3m1 with 15 atoms in the primitive cell, and didn't keep that symmetry."]}, "run_times": {"this_property": ["HSE06 single point with band energies (30 atoms, 24 k-points, bands at 2 k-points, spin-polarised): 11 min on 16 vCPUs (AMD EPYC).", "HSE06 single point with band energies (30 atoms, 24 k-points, bands at 2 k-points, spin-polarised): 7.2 min on 32 vCPUs (AMD EPYC).", "PBEsol+U single point, 2 runs (30 atoms, 9 k-points, spin-polarised): 16 to 18 s each on 4 vCPUs (AMD EPYC).", "PBEsol+U search for the lowest filling of the orbitals (30 atoms, 9 k-points, spin-polarised, light settings): 1.8 min on 4 vCPUs (AMD EPYC).", "r²SCAN+U single point with independent-particle optics, 2 runs (30 atoms, 108 k-points, spin-polarised): 63 s (1 k-point for the optics, 99 empty bands) and 28 min (152 empty bands) on 16 vCPUs (AMD EPYC).", "Together these used 15 vCPU-hours."]}}